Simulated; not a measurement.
{"formula": "HfTa2Si", "space_group": "Cmcm", "property": "optical response and colour of a metal", "method": {"name": "r²SCAN", "program": "dft", "known_error": "In our tests on 21 metals, its reflectance near 633 nm missed the measured one by 4 percentage points in the median, but by 19 to 28 in copper, TiN and AuAl₂, and in an earlier test by 38 in VN."}, "notes": ["The spectrum is that of independent particles, without local fields or spin–orbit coupling. The free electrons' damping isn't calculated, but taken as 0.1 eV. The transitions between bands are smeared by 0.1 eV, and their lifetimes, which would smooth peaks and dips, are left out.", "A reflectance is a flat surface's at normal incidence, and the colour is that of its mirror reflection in daylight. They and ε are means over polarisations. The film is free-standing and has that mean ε, and the sunlight is AM1.5G. The sphere is far smaller than the wavelength, and a value for a range is a mean over photon energy.", "The lowest plasmon is taken as the first energy at which ε₁ rises through zero with an ε₂ under 2, or under 5 if that zero is sharp. The strongest peak of energy loss can lie far higher. Over 8 eV ε₁ often grazes zero, so the plasmon can be many eV wide, and another zero could have counted. Its energy hasn't been tested against measurement."], "structure": {"cell": {"a": 3.576, "b": 9.944, "c": 8.037}, "sites": [["Hf", "4c", 0, 0.0505, 0.25], ["Ta", "8f", 0, 0.3575, 0.0476], ["Si", "4c", 0, 0.7627, 0.25]], "relaxed_in": "r²SCAN", "starting_structure": "a calculated one from the Alexandria database"}, "values": {"unscreened_plasma_energy_of_free_electrons_eV": 3.09, "least_unscreened_plasma_energy_over_polarisations_eV": 2.79, "polarisation_of_plasmon_and_onset": "along c", "lowest_plasmon_eV": 19.45, "interband_onset_eV": null, "reflectance_percent": {"450 nm": 51, "550 nm": 51, "633 nm": 54, "650 nm": 54}, "permittivity_at_633_nm": {"ε1": 3.1, "ε2": 23}, "interband_ε2": {"0.5 eV": 47, "0.75 eV": 39, "1 eV": 36, "1.25 eV": 33, "1.5 eV": 27, "2 eV": 23, "3 eV": 14, "5 eV": 10}, "colour_CIELAB": {"L*": 77, "a*": 1, "b*": 1, "C*": 2}, "sunlight_absorbed_by_an_opaque_piece_percent": 44, "daylight_through_a_10_nm_film_percent": 22, "width_of_hyperbolic_range_eV": 0.0, "absorption_of_a_small_sphere_in_water_um2_per_um3": {"400 to 700 nm": 14, "700 to 1350 nm": 4.5}, "mean_interband_ε2_from_800_to_2500_nm": 36}, "ground_state": {"method": "r²SCAN", "program": "dft", "energy_above_hull_meV_per_atom": 55, "magnetic_order": "none"}, "notes_on_the_results": {"notes": ["The free electrons' plasma energy is 3.09 eV (3.1 along a, 2.8 along b and 3.4 along c). The plasmon is given for light polarised along c, where the crystal conducts best. That polarisation's ε₁ first rises through zero at 1.39 eV, but with an ε₂ of 25 that is too damped to count as a plasmon. The lowest zero that is sharp, or has little loss, is the plasmon at 19.45 eV.", "For light polarised along c, the ε₂ of the transitions between bands is already over 1 at 0.3 eV, the lowest energy that is looked at, so no onset is given. A clear window, in which it stays under 1 just above the plasmon, is looked for only where the plasmon lies under 5 eV.", "At 633 nm, depending on the polarisation, it reflects 55% along a, 57% along b and 50% along c, a contrast of 7 points.", "The absorption of a small sphere of it in water has no strong, clear peak between 0.5 and 5 eV, but rises to 46 μm² per μm³ by 5 eV. The sphere's plasmon needs ε₁ near −3.5 and a small ε₂.", "From 4.16 eV to 5.65 eV, ε₁ is negative for one polarisation and positive for another, and that is the widest of several such stretches. But to count as hyperbolic it has to be larger in size than ε₂ in both, and no such range is 0.05 eV wide. Within that stretch it comes nearest at 4.64 eV, where ε is 1.6 + 14i along a, 0.07 + 11i along b and −1.0 + 10i along c."]}, "run_times": {"this_property": ["r²SCAN single point with independent-particle optics (8 atoms, 432 k-points, 216-point k-mesh for the optics, 130 bands, k·p interpolation between the k-points): 2.0 min on 4 vCPUs (AMD EPYC)."]}}